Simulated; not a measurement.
{"formula": "CaMoF6", "space_group": "R-3", "property": "band gap", "method": {"name": "HSE06, without phonons or spin–orbit coupling", "program": "dft", "known_error": "In our one test on a magnet of a 4d or 5d metal HSE06's gap was about 2 eV wider than the measured one, and in 44 magnetic insulators of 3d metals it missed by 0.7 eV on average."}, "notes": ["Those differ slightly, which adds to the error of any difference between the runs, and can by itself fail a check.", "The least direct gap is taken within one spin.", "HSE06's band edges were sought on its k-mesh, at points where the ground state's bands lie at or near their edges, and where its own levels pointed to a narrower gap. So a place that symmetry doesn't fix is usually taken from those bands, and is only rough.", "An atomic sphere holds only a third to three quarters of a 4d or 5d ion's spin.", "Coordinates of k are in the reciprocal axes of the conventional cell.", "The remaining notes are on the crystal's structure and ground state.", "The gap in r²SCAN+U may be too narrow, but a U on Mo or W can also open a gap in a crystal that is really a metal.", "r²SCAN+U can choose the wrong magnetic order, or give one to a crystal that really has none."], "caution": "The crystal's structure or ground state is in some doubt; see the notes after the results.", "values": {"band_gap_eV": 2.27, "gap_type": "indirect", "valence_top_at": "zone-boundary point k = (0, 0, 1.5)", "conduction_bottom_at": "Γ", "least_direct_gap_eV": 2.37, "least_direct_gap_at": "near k = (0.11, 0.08, 1.11)", "sizes_of_the_largest_moments_within_atomic_spheres_μB": {"Mo": 1.12}}, "structure": {"cell": {"a": 5.478, "c": 15.049}, "sites": [["Ca", "3a", 0, 0, 0], ["Mo", "3b", 0, 0, 0.5], ["F", "18f", 0.0274, 0.4022, 0.2448]], "relaxed_in": "r²SCAN+U (U = 2.7 eV on Mo)", "starting_structure": "a calculated one from the Materials Project"}, "ground_state": {"method": "r²SCAN+U", "program": "dft", "energy_above_hull_meV_per_atom": 0, "band_gap_eV": 1.91, "magnetic_order": "ferromagnetic", "kind_of_order_is_decided_in_this_method": false}, "notes_on_the_results": {"notes": ["Both edges belong to the majority spin.", "The remaining notes are on the crystal's structure and ground state.", "The magnetic order is undecided, since the lowest states are too close to rank with confidence.", "The gap depends on the order: in r²SCAN+U and on the same k-points, another state, with opposed spins and no net moment, has a gap that is 0.09 eV wider."]}, "run_times": {"this_property": ["HSE06 single point with band energies (8 atoms, 4×4×4 k-mesh, bands at 1 k-point, spin-polarised): 21 s on 16 vCPUs (AMD EPYC).", "PBEsol+U single point, 2 runs (8 atoms, 25 k-points, spin-polarised): 4 to 6 s each on 4 vCPUs (AMD EPYC).", "PBEsol+U search for the lowest filling of the orbitals (8 atoms, 25 k-points, spin-polarised, light settings): 12 s on 4 vCPUs (AMD EPYC).", "HSE06 single point with band energies (8 atoms, 4×4×4 k-mesh, bands at 1 k-point, spin-polarised): 41 s on 16 vCPUs (AMD EPYC).", "Together these used 18 vCPU-minutes."]}}